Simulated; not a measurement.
{"formula": "CoInZrSe3", "space_group": "Cmcm", "property": "magnetic ordering temperature, exchange couplings and magnons", "method": {"name": "r²SCAN linear response, with a classical Monte Carlo", "program": "The DFT code and UppASD 6.0.2"}, "notes": ["The spins are turned slightly, with all the electrons free to relax, and the energy is mapped on E = −Σ J e·e over pairs of unit vectors, so a positive J favours parallel spins.", "The Curie–Weiss temperature is much rougher than an ordering temperature, and can have the wrong sign where couplings compete.", "A coupling's neighbours are the number of such pairs that an atom of its first site has, on average.", "With the same couplings, quantum spins S would have mean-field and Curie–Weiss temperatures (S + 1)/S times as large as these classical ones.", "The remaining notes are on the crystal's structure and ground state.", "r²SCAN's large moments can open a gap in a chalcogenide or pnictide of Fe, Co or Ni that is really a metal, as FeSe is, though a real gap may also be over twice as wide.", "r²SCAN can choose the wrong magnetic order, or give one to a crystal that really has none.", "r²SCAN puts the magnetic metals Cr, Fe and Co too low in energy beside many of their compounds, so this crystal's energy above the hull may be too high."], "caution": "Some of these results are doubtful; see the notes after them.", "structure": {"cell": {"a": 3.798, "b": 14.534, "c": 10.143}, "sites": [["Co", "4c", 0, 0.4581, 0.25], ["In", "4c", 0, 0.7427, 0.25], ["Zr", "4a", 0, 0, 0], ["Se", "4c", 0, 0.0656, 0.25], ["Se", "8f", 0, 0.3705, 0.0513]], "relaxed_in": "r²SCAN", "starting_structure": "a calculated one from the Open Quantum Materials Database"}, "values": {"neel_temperature_K": 48, "mean_field_temperature_K": 128, "curie_weiss_temperature_K": -86, "model_keeps_the_order": true, "magnon_bandwidth_meV": 43, "fastest_magnon_speed_km_per_s": 16, "mean_spins_with_what_they_induce_μB": {"Co": 1.92}, "chief_couplings": [{"pair": "Co–Co", "distance_Å": 3.8, "neighbours": 2, "spins": "opposed", "J_meV": -9.2}, {"pair": "Co–Co", "distance_Å": 5.22, "neighbours": 2, "spins": "parallel", "J_meV": 3.8}, {"pair": "Co–Co", "distance_Å": 6.45, "neighbours": 4, "spins": "opposed", "J_meV": -1.8}, {"pair": "Co–Co", "distance_Å": 7.51, "neighbours": 4, "spins": "half opposed", "J_meV": -0.3}, {"pair": "Co–Co", "distance_Å": 8.12, "neighbours": 4, "spins": "half opposed", "J_meV": -0.6}]}, "ground_state": {"method": "r²SCAN", "program": "dft", "energy_above_hull_meV_per_atom": 105, "magnetic_order": "antiferromagnetic"}, "notes_on_the_results": {"notes": ["In this calculation it is an insulator, with a gap of 0.32 eV. That is judged on a k-mesh, between whose points so narrow a gap may close.", "All of one atom's couplings add up to: Co +33.0 meV. In such a sum each counts as positive where it favours this order. The model fades them out between 7 and 14 Å, and each sum is of the faded ones, though the chief couplings are given whole. In the model, parallel spins lie 28 meV per spin above this order, with the structure held.", "This order isn't quite stable in the model, but cooling it in UppASD finds nothing that is lower by a thousandth of its energy.", "In one direction its order has next to no stiffness, since its layers or chains are hardly coupled or since couplings cancel, and a lone layer or chain of such spins never quite orders. So the Monte Carlo's figure is only an estimate: the temperature at which the order spreads across the finite sample that was simulated, or across one of its layers. Whether and where the real crystal orders would depend on its anisotropy and on quantum fluctuations, which are left out.", "The magnons are from linear spin-wave theory without anisotropy. The long waves' speed in the slowest direction couldn't be settled.", "The response is on a k-mesh of 60 points, with a smearing of 0.05 eV."]}, "run_times": {"this_property": ["r²SCAN single point (24 atoms, 36 k-points, spin-polarised, light settings): 30 s on 16 vCPUs (Intel Xeon).", "r²SCAN single point with exchange couplings (24 atoms, 60 k-points, spin-polarised): 5.7 min on 16 vCPUs (Intel Xeon).", "UppASD, classical Heisenberg Monte Carlo temperature scan with the model's ground state and spin waves (4 spins and 164 couplings per cell, supercells of some thousands of spins): 1.8 min on 2 vCPUs (AMD EPYC).", "Together these used 1.7 vCPU-hours."]}}